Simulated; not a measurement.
{"formula": "Li2LaCeSe4", "space_group": "P2/m", "property": "band gap", "method": {"name": "HSE06, without phonons or spin–orbit coupling", "program": "dft", "known_error": "We have no test on such magnets, and in our tests on 44 magnetic insulators of 3d metals HSE06 missed the measured gap by 0.7 eV on average."}, "notes": ["The least direct gap is taken within one spin.", "Coordinates of k are in the reciprocal axes of the conventional cell.", "The remaining notes are on the crystal's structure and ground state.", "r²SCAN leaves the 4f electron of trivalent Ce at the Fermi level, which can make an insulator a metal. A partly filled 4f shell has several states in r²SCAN, and a calculation can end in one that is up to 0.1 eV per atom above the lowest.", "r²SCAN+rVV10 can choose the wrong magnetic order, or give one to a crystal that really has none."], "caution": "The crystal's structure or ground state is in some doubt; see the notes after the results.", "values": {"band_gap_eV": 2.36, "gap_type": "between opposite spins", "valence_top_at": "Γ", "conduction_bottom_at": "zone-boundary point k = (0.5, 0.5, −0.5)", "least_direct_gap_eV": 2.37, "least_direct_gap_at": "Γ"}, "structure": {"cell": {"a": 6.904, "b": 4.257, "c": 7.376, "beta": 110.89}, "sites": [["Li", "1a", 0, 0, 0], ["Li", "1f", 0, 0.5, 0.5], ["La", "1e", 0.5, 0.5, 0], ["Ce", "1g", 0.5, 0, 0.5], ["Se", "2m", 0.2385, 0, 0.7435], ["Se", "2n", 0.2393, 0.5, 0.2488]], "relaxed_in": "r²SCAN+rVV10", "starting_structure": "a calculated one from the Alexandria database"}, "ground_state": {"method": "r²SCAN+rVV10", "program": "dft", "energy_above_hull_meV_per_atom": 36, "band_gap_eV": 0.71, "magnetic_order": "ferromagnetic", "kind_of_order_is_decided_in_this_method": false}, "notes_on_the_results": {"notes": ["The valence top is in the minority spin, and the conduction bottom in the other.", "The remaining notes are on the crystal's structure and ground state.", "The magnetic order is undecided, since the lowest states are too close to rank with confidence.", "The gap depends on the order: in r²SCAN+rVV10 and on the same k-points, another state, with opposed spins and no net moment, has a gap that is 0.08 eV wider."]}, "run_times": {"this_property": ["HSE06 single point with band energies (8 atoms, 45 k-points, bands at 8 k-points, spin-polarised): 2.9 min on 16 vCPUs (AMD EPYC)."]}}